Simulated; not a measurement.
{"formula": "Rb2Te3", "space_group": "Immm", "property": "relaxed structure and formation energy", "method": {"name": "r²SCAN+rVV10", "program": "dft"}, "notes": ["A learned potential took the relaxation's first steps, and DFT finished it. No distortion of lower symmetry was looked for, except any that an order of spins or orbitals brings, so the crystal may be unstable against one.", "The values with spin–orbit coupling rest on a further run, with no atom moved. All the others leave it out.", "The hull is built from a list of measured and predicted phases of these elements, in the same method. Most of those were relaxed by a learned potential and then loosely by DFT, which in a few left the potential's cell as it was.", "A label such as Te1 counts that element's sites, in the structure's order.", "The formation energy is relative to bcc Rb and trigonal Te.", "Without spin–orbit coupling, a narrow gap in r²SCAN+rVV10 of a compound of Sb, Te, Hg or Tl can be too wide as well as too narrow."], "values": {"formation_energy_eV_per_atom": -0.871, "energy_above_hull_meV_per_atom": 0, "cohesive_energy_eV_per_atom": 2.71, "band_gap_eV": 0.89, "gap_is_direct": false, "least_direct_gap_eV": 0.9, "density_g_per_cm3": 4.71, "volume_Å3_per_atom": 39.05, "magnetic_order": "none", "formation_energy_with_spin_orbit_eV_per_atom": -0.865, "band_gap_with_spin_orbit_eV": 0.81, "least_direct_gap_with_spin_orbit_eV": 0.82, "dimensions_of_bonding": 3, "is_polar": false, "nearest_neighbours_Å": {"Te–Te": 3.07, "Rb–Te": 3.73}, "neighbours": {"Rb": "8 Te (2 at 3.73 and 6 at 3.75 Å)", "Te1": "4 Te at 3.07 Å and 4 Rb at 3.75 Å", "Te2": "2 Te at 3.07 Å (91° apart) and 6 Rb (2 at 3.73 and 4 at 3.75 Å)"}, "lowest_mixture_of_other_formulas": [{"formula": "Rb2Te2", "space_group": "Pbam", "share_of_atoms": 0.533, "formation_energy_eV_per_atom": -1.033, "structure_is_from": "the Materials Project"}, {"formula": "Rb2Te5", "space_group": "C2/m", "share_of_atoms": 0.467, "formation_energy_eV_per_atom": -0.642, "structure_is_from": "the Materials Project"}], "energy_above_that_mixture_meV_per_atom": -20}, "measured": ["Measured on Rb2Te3 (Pnma): volume 40.83 Å³/atom (diffraction)."], "structure": {"cell": {"a": 4.364, "b": 8.534, "c": 10.484}, "sites": [["Rb", "4i", 0, 0, 0.2905], ["Te", "2b", 0, 0.5, 0.5], ["Te", "4g", 0, 0.2523, 0]], "relaxed_in": "r²SCAN+rVV10", "before_relaxation": {"source": "a calculated one from the Alexandria database", "space_group": "Immm", "cell": {"a": 4.423, "b": 8.639, "c": 10.778}, "sites": [["Rb", "4i", 0, 0, 0.2894], ["Te", "2b", 0, 0.5, 0.5], ["Te", "4g", 0, 0.2498, 0]]}}, "notes_on_the_results": {"notes": ["Another structure of this formula, a measured one (COD 1520875) in space group Pnma, lies 2 meV per atom below the crystal, which counts as a tie, and its volume is about 3% larger.", "No moments survive from a start with parallel spins.", "The band gap is indirect, from a point near k = (0, 0.58, 0) to a point near k = (0, 0.5, 0). At their nearest, the two edges' k-points lie 0.06 Å⁻¹ apart. The least direct gap lies at a point near k = (0, 0.53, 0). Here k is in the reciprocal axes of the conventional cell."], "on_the_method": {"known_error": "On compounds with a large volume per atom in our tests, it missed measured formation enthalpies by 0.06 eV per atom and volumes by 1.7% on average. Its competing phases and elements may have used any of our builds. Put on one zero, their energies agreed within 0.13 meV per atom in nine of ten, but about one magnetic run in fifty ended in another state."}}, "run_times": {"relaxation_and_ground_state": ["The learned potential PET-MAD, first guess at the structure, which DFT may not use (5 atoms): 15 s on 4 vCPUs (AMD EPYC).", "r²SCAN+rVV10 single point, 2 runs (5 atoms, 72 k-points): 7 s and 12 s (spin-polarised) on 4 vCPUs (Intel Xeon).", "r²SCAN+rVV10 relaxation (5 atoms, 72 k-points, 6 steps): 15 s on 4 vCPUs (Intel Xeon).", "r²SCAN+rVV10 relaxation (5 atoms, 288 k-points, 5 steps): 6 s on 16 vCPUs (AMD EPYC).", "r²SCAN+rVV10 single point with band energies, 3 runs (5 atoms, 135 k-points): from 9 s (bands at 11 k-points) to 23 s (bands at 123 k-points) on 4 vCPUs (Intel Xeon), summing to 44 s.", "r²SCAN+rVV10+SOC single point with band energies (5 atoms, 72 k-points, bands at 13 k-points): 5 s on 16 vCPUs (Intel Xeon).", "Together these used 9.1 vCPU-minutes."]}}